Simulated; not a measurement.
{"formula": "Mn4As3P", "space_group": "Pmm2", "property": "magnetic ground state among collinear orders", "method": {"name": "r²SCAN", "program": "dft", "known_error": "On metals of V to Ni other than oxides and halides in our tests, it told rightly whether a magnet has a net moment or is an antiferromagnet in 82 of 96, made strong magnets' net moments 14% too large on average, and gave moments to 13 of 22 that have no magnetic order. Its competing phases and elements may have used any of our builds. Put on one zero, their energies agreed within 0.13 meV per atom in nine of ten, but about one magnetic run in fifty ended in another state."}, "notes": ["The moments are spins alone, and a site's is that within a sphere whose radius is about 0.4 of its atom's shortest bond.", "A label such as Mn1 counts that element's sites, in the structure's order.", "The polarisation is averaged over about 0.1 eV.", "Moments that are too large can reverse the polarisation's sign, as they do in iron.", "In our tests r²SCAN made most magnetic metals' net moments too large, a few by over half. A weak moment can be several times too large, and even a large one may not be real.", "r²SCAN's large moments on Mn made several metals' volumes over 5% too large in our tests."], "caution": "Some of these results are doubtful; see the notes after them.", "structure": {"cell": {"a": 3.691, "b": 5.653, "c": 6.412}, "sites": [["Mn", "2g", 0, 0.2553, 0], ["Mn", "2h", 0.5, 0.2536, 0.4842], ["As", "1a", 0, 0, 0.3262], ["As", "1b", 0, 0.5, 0.6597], ["As", "1c", 0.5, 0, 0.8246], ["P", "1d", 0.5, 0.5, 0.1592]], "relaxed_in": "r²SCAN", "starting_structure": "a calculated one from the Open Quantum Materials Database"}, "values": {"magnetic_order": "ferromagnetic", "kind_of_order_is_decided_in_this_method": true, "net_moment_μB_per_formula_unit": 14.32, "magnetisation_T": 1.25, "site_moments_μB": {"Mn1": 3.64, "Mn2": 3.61, "As2": -0.16, "As1": -0.16, "As3": -0.18, "P": -0.16}, "spin_polarisation_at_fermi_level_percent": 8, "list_of_orders": [{"order": "parallel spins", "energy_meV_per_magnetic_atom": 0}, {"order": "spins opposed in all of the Mn1–Mn1 pairs at 2.78 Å, none of the Mn2–Mn2 pairs at 2.88 Å, none of the Mn1–Mn2 pairs at 3.61 Å and none at 3.79 Å", "energy_meV_per_magnetic_atom": 34}, {"order": "spins opposed in all of the Mn1–Mn1 pairs at 2.78 Å, none of the Mn2–Mn2 pairs at 2.88 Å, all of the Mn1–Mn2 pairs at 3.61 Å and none at 3.79 Å", "energy_meV_per_magnetic_atom": 52}]}, "ground_state": {"method": "r²SCAN", "program": "dft", "energy_above_hull_meV_per_atom": 17}, "notes_on_the_results": {"notes": ["By their coarse meshes of k-points, the list's energies can be several meV off.", "The crystal's relaxation began in space group Pm with 8 atoms in the primitive cell, and ended within 0.03 Å of the higher symmetry of space group Pmm2.", "This is the lowest state found from 38 collinear starts. The list's distances and energies, per Mn, are from rougher runs with fewer k-points, on the structure relaxed from parallel spins. With the two compared states relaxed and with the full k-points, the best other state of short period (spins opposed in all of the Mn1–Mn1 pairs at 2.78 Å, all of Mn2–Mn2 at 2.88 Å, all of Mn1–Mn2 at 3.61 Å and all at 3.79 Å) lies 52 meV per Mn higher. An order that turns over less often, as with two layers up and two down, or unevenly, as with one spin in four, lies closer to parallel spins, at +19.5 meV per Mn with the full k-points, but isn't counted as the best other state. The list leaves out further states, from +55 up."]}}